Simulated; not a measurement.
{"formula": "Zr6Ru7Al16", "space_group": "Fm-3m", "property": "Bader charges", "method": {"name": "r²SCAN, with Bader's analysis of the density", "program": "our DFT code", "known_error": "In our tests on over 100 crystals, our DFT code's and VASP's mean charges of an element differed by 0.01 e in the median, and by about 0.3 e at most, in perchlorates, where our DFT code's match a calculation with all the electrons."}, "notes": ["Sites are numbered by element in the order of the structure's list, and are given only where an element's atoms differ by 0.05 e or more.", "A Bader charge is not an oxidation state: in a salt it's usually smaller, and in an alloy it also counts how the atoms share the space.", "Our own script averages the atoms' charges, and gives any maximum of the density on a bond between two like atoms of a non-metal or metalloid to those atoms.", "Electrons between the atoms, as in an electride, count as an atom's unless the density has a maximum there."], "caution": "The crystal's structure or ground state is in some doubt; see the notes after the results.", "values": {"mean_charges_e": {"Zr": 1.31, "Ru": -4.33, "Al": 1.41}, "charges_of_unlike_sites_e": {"Ru1": -4.25, "Ru2": -4.35, "Al1": 1.54, "Al2": 1.28}, "mean_basin_volumes_Å3": {"Zr": 16.5, "Ru": 32.6, "Al": 8.6}}, "structure": {"cell": {"a": 12.293}, "sites": [["Zr", "24e", 0.2943, 0, 0], ["Ru", "4a", 0, 0, 0], ["Ru", "24d", 0, 0.25, 0.25], ["Al", "32f", 0.1194, 0.1194, 0.1194], ["Al", "32f", 0.3353, 0.3353, 0.3353]], "relaxed_in": "r²SCAN", "starting_structure": "a calculated one from the Materials Project"}, "ground_state": {"method": "r²SCAN", "program": "our DFT code", "energy_above_hull_meV_per_atom": 23, "magnetic_order": "antiferromagnetic"}, "notes_on_the_results": {"notes": ["The remaining notes are on the crystal's structure and ground state.", "Only some starts reach its moments, and DFT often gives such a metal moments that the real one lacks, so this one's may not be real.", "In its magnetic order, a distortion strains the crystal by up to 0.4% and shifts atoms by up to 0.03 Å, which is averaged out in the structure that is given."]}, "run_times": {"this_property": ["Our DFT code, r²SCAN single point with Bader charges (58 atoms, 108 k-points, spin-polarised): 4.5 min on 16 vCPUs (Intel Xeon)."]}}